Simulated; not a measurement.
{"formula": "Mg6SnBi2", "space_group": "Immm", "property": "optical response and colour of a metal", "method": {"name": "r²SCAN+rVV10", "program": "dft", "known_error": "In our tests on 21 metals, its reflectance near 633 nm missed the measured one by 4 percentage points in the median, but by 19 to 28 in copper, TiN and AuAl₂, and in an earlier test by 38 in VN."}, "notes": ["The spectrum is that of independent particles, without local fields or spin–orbit coupling. The free electrons' damping isn't calculated, but taken as 0.1 eV. The transitions between bands are smeared by 0.1 eV, and their lifetimes, which would smooth peaks and dips, are left out.", "A reflectance is a flat surface's at normal incidence, and the colour is that of its mirror reflection in daylight. They and ε are means over polarisations. The film is free-standing and has that mean ε, and the sunlight is AM1.5G. The sphere is far smaller than the wavelength, and a value for a range is a mean over photon energy.", "The lowest plasmon is taken as the first energy at which ε₁ rises through zero with an ε₂ under 2, or under 5 if that zero is sharp. The strongest peak of energy loss can lie far higher. Over 8 eV ε₁ often grazes zero, so the plasmon can be many eV wide, and another zero could have counted. Its energy hasn't been tested against measurement."], "values": {"unscreened_plasma_energy_of_free_electrons_eV": 4.74, "least_unscreened_plasma_energy_over_polarisations_eV": 2.86, "polarisation_of_plasmon_and_onset": "along a", "lowest_plasmon_eV": 11.7, "interband_onset_eV": null, "reflectance_percent": {"450 nm": 51, "550 nm": 44, "633 nm": 43, "650 nm": 43}, "permittivity_at_633_nm": {"ε1": 8.4, "ε2": 12}, "interband_ε2": {"0.5 eV": 14, "0.75 eV": 4.3, "1 eV": 4.4, "1.25 eV": 5.5, "1.5 eV": 6.3, "2 eV": 12, "3 eV": 24, "5 eV": 4.7}, "colour_CIELAB": {"L*": 72, "a*": 2, "b*": -7, "C*": 8}, "sunlight_absorbed_by_an_opaque_piece_percent": 50, "daylight_through_a_10_nm_film_percent": 32, "width_of_hyperbolic_range_eV": 0.48, "absorption_of_a_small_sphere_in_water_um2_per_um3": {"400 to 700 nm": 11, "700 to 1350 nm": 6.9}, "mean_interband_ε2_from_800_to_2500_nm": 5.9}, "structure": {"cell": {"a": 5.311, "b": 6.687, "c": 14.041}, "sites": [["Mg", "4g", 0, 0.2236, 0], ["Mg", "8l", 0, 0.2336, 0.3393], ["Sn", "2b", 0, 0.5, 0.5], ["Bi", "4j", 0.5, 0, 0.3326]], "relaxed_in": "r²SCAN+rVV10", "starting_structure": "a calculated one from the Alexandria database"}, "ground_state": {"method": "r²SCAN+rVV10", "program": "dft", "energy_above_hull_meV_per_atom": 123, "magnetic_order": "none"}, "notes_on_the_results": {"notes": ["The free electrons' plasma energy is 4.74 eV (6.7 along a, 3.9 along b and 2.9 along c). The plasmon is given for light polarised along a, where the crystal conducts best. That polarisation's ε₁ first rises through zero at 1.98 eV, but with an ε₂ of 14 that is too damped to count as a plasmon. The lowest zero that is sharp, or has little loss, is the plasmon at 11.70 eV. By axis, the lowest plasmons are: none under 8 eV (a zero at 1.98 eV is too damped) along a, 1.05 eV along b and 0.90 eV along c.", "Up to 8 eV, the mean ε₂ of the transitions between bands has a local peak of 25 at 3.0 eV. For light polarised along a, the ε₂ of the transitions between bands is already over 1 at 0.3 eV, the lowest energy that is looked at, so no onset is given. A clear window, in which it stays under 1 just above the plasmon, is looked for only where the plasmon lies under 5 eV.", "At 633 nm, depending on the polarisation, it reflects 48% along a, 41% along b and 40% along c, a contrast of 8 points.", "Between 0.5 and 5 eV, a small sphere of it in water absorbs with its most prominent peak at 0.96 eV, where its cross-section for each volume is 12 μm² per μm³ and ε is −3.8 + 3.8i for the polarisation that absorbs most. By 5 eV that cross-section has risen further, to 96. The sphere's plasmon needs ε₁ near −3.5 and a small ε₂.", "From 1.00 eV to 1.48 eV the crystal is hyperbolic: ε₁ is negative for one polarisation and positive for another, and in both larger in size than ε₂. The loss matters least at 1.09 eV, where ε is −25 + 13i along a, 1.6 + 3.7i along b and 5.8 + 3.0i along c. Its lower end is set by the positive ε₁, and just beyond it ε is 3.0 + 3.1i along c. Its upper end is set by the negative ε₁, and just beyond it ε is −8.5 + 8.8i along a."]}, "run_times": {"this_property": ["r²SCAN+rVV10 single point with independent-particle optics (9 atoms, 240 k-points, 120-point k-mesh for the optics, 123 bands, k·p interpolation between the k-points): 86 s on 4 vCPUs (Intel Xeon)."]}}